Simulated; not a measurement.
{"formula": "Cu2HgGeS4", "space_group": "I-42m", "property": "vacancy", "of": {"defect": "Ge vacancy", "ends_as": "Cu on Ge's site beside a vacancy of Cu", "charge": 0}, "method": {"name": "r²SCAN supercell, relaxed in a fixed cell", "program": "dft", "known_error": "In 25 pure metals the vacancy's energy was 0.3 eV from the measured one on average and up to 1.1 eV off, and five vacancies other than O's in compounds with a gap were 0.2 to 1.1 eV too low; no alloy or metallic compound was checked, and of magnetic compounds only two oxides, whose O vacancies were 0.3 and 0.9 eV too high."}, "notes": ["It is in a supercell of 64 atoms that repeats every 11.0 Å.", "In the compound the chemical potential of Ge is at most its element's, and wherever it is lower, the vacancy costs less by as much.", "This functional tends to spread holes that may really be localised, with a distortion and a deep level, and no starting structure was made to localise a single one.", "Only the neutral defect was calculated, though in a crystal with a gap a charged one may cost less.", "The values leave out spin–orbit coupling.", "The remaining notes are on the crystal's structure and ground state.", "r²SCAN puts Cu's and Ag's filled d levels too high, so such a compound's gap is typically 0.6 to 1.1 eV too narrow, and can close."], "caution": "Some of these results are doubtful; see the notes after them.", "structure": {"cell": {"a": 5.507, "c": 10.492}, "sites": [["Cu", "4d", 0, 0.5, 0.25], ["Hg", "2a", 0, 0, 0], ["Ge", "2b", 0, 0, 0.5], ["S", "8i", 0.2251, 0.2251, 0.365]], "relaxed_in": "r²SCAN", "starting_structure": "a measured one from the Crystallography Open Database"}, "values": {"formation_energy_with_its_atom_put_in_its_element_eV": 2.02, "the_same_with_no_atom_moved_eV": 3.86, "element_as": "Ge (space group Fd-3m)", "change_of_net_moment_muB": null}, "ground_state": {"method": "r²SCAN", "program": "dft", "energy_above_hull_meV_per_atom": 0, "magnetic_order": "none"}, "notes_on_the_results": {"notes": ["Relaxing moves the nearest atoms: 4 S by 0.01 Å inwards on average. One Cu atom moves into the empty site and leaves its own, so the defect is an antisite beside a vacancy of Cu. The distances that shorten by 0.4 Å or more, to under 3.6 Å, are 1 Cu–S from 5.81 to 2.25 Å, 1 Cu–S from 4.49 to 2.26 Å and 1 Cu–S from 4.35 to 2.26 Å.", "It has a moment of 0.71 μB. This cell's electrons don't divide between the spins in whole numbers, as a lone defect's would, so its moment is unsure. The crystal's gap in r²SCAN is 0.31 eV, and the vacancy leaves 4.0 holes in the valence band or near it. Electrons or holes crowd the band of so small a cell, and an estimate of that, 0.13 eV, has been taken off the energy. Even so, the vacancy's energy can lie 0.5 eV from a lone one's.", "A learned potential (PET-OMat) gave DFT its first guess. It also pushed the atoms around this vacancy to look for other minima, and the lowest that it reached in that way led DFT to a higher form. Four further starting structures for DFT had a new bond or two between the vacancy's anions. Those gave no clearly lower form. The potential also relaxed nearby atoms of other elements into the empty site. Only its lowest result was a further starting structure for DFT, with one Cu moved in from 3.8 Å away. That led to the lowest form. No run began with a new bond between the anions around the site that the Cu left, which might lower the form with the moved Cu. A form with the site still empty could persist behind a barrier, which wasn't calculated. Such a search can miss a still lower form. Also relaxed: the same site from its first guess, 1.11 eV higher (its largest move is Hg's 0.29 Å); the same site from a pushed guess, 1.49 eV higher (its largest move is S's 0.83 Å and its shortest new contact is S–S at 2.13 Å); the same site from a starting structure with bonded anions, 1.95 eV higher (its largest move is S's 0.85 Å and its shortest new contact is S–S at 2.13 Å). Part of that comparison is only on the relaxation's coarser k-points."]}, "run_times": {"this_property": ["The learned potential PET-OMat, relaxations of a supercell with a vacancy (63 atoms, 1 defect position): 25 s on 16 vCPUs (Intel Xeon).", "r²SCAN relaxation in a fixed cell, 10 runs (63 atoms, 2×2×2 k-mesh): from 24 s (6 steps) to 1.8 min (spin-polarised, 3 steps) on 16 vCPUs, summing to 9.5 min.", "r²SCAN relaxation in a fixed cell, 2 runs (2×2×2 k-mesh): 3.3 min (64 atoms, 6 steps) and 6.8 min (63 atoms, 5 steps) on 4 vCPUs (Intel Xeon).", "r²SCAN single point, 22 runs (63 atoms, spin-polarised): from 29 s (2×2×2 k-mesh) to 14 min (32 k-points) on 16 vCPUs, summing to 35 min.", "r²SCAN single point, 9 runs: from 5 s (8 atoms, 4×4×4 k-mesh) to 15 min (63 atoms, 2×2×2 k-mesh, spin-polarised) on 4 vCPUs, summing to 42 min.", "Together these used 15 vCPU-hours.", "Its runs, timed or not, include those on the perfect crystal, but not any shared ones behind its element's energy.", "Besides those, the learned potential PET-OMat, relaxations with an atom of another element moved into the empty site: 3 min on 16 vCPUs (Intel Xeon), for 64 vacancies at once."]}}